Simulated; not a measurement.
{"formula": "InGa2AlO6", "space_group": "C2/c", "property": "surface energy and band edges", "of": {"face": "(1 0 0)", "termination": "Ga, with O at 0.49 Å beneath it as cut"}, "method": {"name": "r²SCAN on a slab, with HSE06 for the band edges that are marked so", "program": "dft", "known_error": "In our tests on ten faces, ionisation energies were on average 0.4 eV off in HSE06 and 0.8 in r²SCAN, and up to 1.1 and 1.7 too low (MgO), and seven faces' affinities 0.3 and 0.4 eV off on average, and up to 0.9 and 1.2; the surface energy is untested."}, "notes": ["The band edges are the crystal's own, and leave out the face's states in the gap.", "The cut breaks 8.5 Ga–O (1.87 Å) bonds per nm², for the two new faces together.", "The slab is bare and stoichiometric. A learned potential (PET-OMat) chose its cut and starting positions, from which r²SCAN relaxed it, with its middle held. A reconstruction may have been missed.", "The remaining notes are on the crystal's structure and ground state.", "The gap in r²SCAN is typically 20 to 30% too narrow, by our tests."], "structure": {"cell": {"a": 9.428, "b": 8.991, "c": 5.25, "beta": 98.16}, "sites": [["In", "4e", 0, 0.0942, 0.25], ["Ga", "8f", 0.1839, 0.4078, 0.2956], ["Al", "4e", 0, 0.7224, 0.25], ["O", "8f", 0.1054, 0.2638, 0.0769], ["O", "8f", 0.1162, 0.102, 0.6391], ["O", "8f", 0.1315, 0.4135, 0.6269]], "relaxed_in": "r²SCAN", "starting_structure": "a calculated one from the Alexandria database", "slab": {"atoms": 100, "thickness_A": 23.3, "surface_cell": {"a": 5.25, "b": 8.99, "gamma": 90.0}}}, "values": {"surface_energy_J_per_m2": 1.24, "ionisation_energy_eV": 7.78, "electron_affinity_eV": 5.03, "ionisation_energy_hse06_eV": 8.59, "electron_affinity_hse06_eV": 4.74, "gap_at_face_eV": 2.35, "filled_surface_states_above_valence_top_eV": 0.39, "tensile_surface_stress_averaged_over_directions_N_per_m": -1.8, "outer_atoms_move_out_from_slab_middle_A": {"Ga": -0.63}}, "ground_state": {"method": "r²SCAN", "program": "dft", "energy_above_hull_meV_per_atom": 38, "magnetic_order": "none"}, "run_times": {"this_property": ["The learned potential PET-OMat, first guess at the structure, which DFT may not use (20 atoms): 10 s on 4 vCPUs (Intel Xeon).", "The learned potential PET-OMat, screening and relaxations of candidate slabs, 4 runs: from 1.9 min (at most 128 atoms, 1 face) to 7.0 min (at most 128 atoms, 13 faces) on 16 vCPUs, summing to 15 min.", "r²SCAN relaxation in a fixed cell, 2 runs (cell with vacuum, 5 steps): 29 s (40 atoms, 12 k-points) and 2.0 min (60 atoms, 8 k-points) on 4 vCPUs.", "r²SCAN single point, 4 runs: from 14 s (20 atoms, 4×4×4 k-mesh) to 36 s (60 atoms, 12 k-points, cell with vacuum) on 4 vCPUs (Intel Xeon), summing to 99 s.", "r²SCAN relaxation in a fixed cell, 4 runs (cell with vacuum): from 19 s (40 atoms, 9 k-points, 6 steps) to 94 s (100 atoms, 8 k-points, 6 steps) on 16 vCPUs (Intel Xeon), summing to 2.8 min.", "r²SCAN single point, 4 runs: from 12 s (20 atoms, 80 k-points) to 1.8 min (60 atoms, 16 k-points, cell with vacuum) on 4 vCPUs (Intel Xeon), summing to 3.1 min.", "r²SCAN single point, 4 runs (cell with vacuum): from 10 s (60 atoms, 6 k-points) to 43 s (100 atoms, 12 k-points) on 16 vCPUs (Intel Xeon), summing to 93 s.", "r²SCAN single point with band energies, 3 runs (cell with vacuum): from 41 s (60 atoms, 16 k-points, bands at 20 k-points) to 75 s (100 atoms, 12 k-points, bands at 22 k-points) on 16 vCPUs (Intel Xeon), summing to 2.9 min.", "r²SCAN single point with band energies, 2 runs (20 atoms, bands at 1 k-point): 8 s (32 k-points) and 22 s (54 k-points) on 4 vCPUs (Intel Xeon).", "HSE06 single point with band energies (20 atoms, 54 k-points, bands at 1 k-point): 28 s on 16 vCPUs (AMD EPYC).", "HSE06 single point, 3 runs (cell with vacuum): from 45 s (40 atoms, 4 k-points) to 74 s (60 atoms, 6 k-points) on 16 vCPUs (Intel Xeon), summing to 2.8 min.", "Together these used 7.2 vCPU-hours.", "These runs were for 3 cuts of its faces together."]}}